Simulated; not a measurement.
{"formula": "Cs3NbCl7", "space_group": "P4/mbm", "property": "Bader charges", "method": {"name": "r²SCAN+rVV10, with Bader's analysis of the density", "program": "our DFT code", "known_error": "In our tests on over 100 crystals, our DFT code's and VASP's mean charges of an element differed by 0.01 e in the median, and by about 0.3 e at most, in perchlorates, where our DFT code's match a calculation with all the electrons."}, "notes": ["Sites are numbered by element in the order of the structure's list, and are given only where an element's atoms differ by 0.05 e or more.", "A Bader charge is not an oxidation state: in a salt it's usually smaller, and in an alloy it also counts how the atoms share the space.", "Our own script averages the atoms' charges, and gives any maximum of the density on a bond between two like atoms of a non-metal or metalloid to those atoms.", "The remaining notes are on the crystal's structure and ground state.", "Without a U, the gap in r²SCAN+rVV10 of a compound with moments on an open d shell can be several times too narrow.", "r²SCAN+rVV10 can choose the wrong magnetic order, or give one to a crystal that really has none."], "caution": "The crystal's structure or ground state is in some doubt; see the notes after the results.", "structure": {"cell": {"a": 10.024, "c": 7.146}, "sites": [["Cs", "2a", 0, 0, 0], ["Cs", "4h", 0.1774, 0.6774, 0.5], ["Nb", "2d", 0, 0.5, 0], ["Cl", "2b", 0, 0, 0.5], ["Cl", "4g", 0.1714, 0.6714, 0], ["Cl", "8k", 0.3798, 0.8798, 0.2383]], "relaxed_in": "r²SCAN+rVV10", "starting_structure": "a calculated one from the Alexandria database"}, "values": {"mean_charges_e": {"Cs": 0.88, "Nb": 2.21, "Cl": -0.69}, "charges_of_unlike_sites_e": {"Cl1": -0.86, "Cl2": -0.67, "Cl3": -0.66}, "mean_basin_volumes_Å3": {"Cs": 38.8, "Nb": 11.9, "Cl": 33.0}}, "ground_state": {"method": "r²SCAN+rVV10", "program": "our DFT code", "energy_above_hull_meV_per_atom": 37, "magnetic_order": "ferromagnetic", "kind_of_order_is_decided_in_this_method": false}, "notes_on_the_results": {"notes": ["The remaining notes are on the crystal's structure and ground state.", "The magnetic order is undecided, since the lowest states are too close to rank with confidence. The spins lie 7.1 Å or more apart and hardly couple, so they would be paramagnetic at all but the lowest temperatures.", "The gap depends on the order: in r²SCAN+rVV10 and on the same k-points, another state, with opposed spins and no net moment, has a gap that is 0.13 eV wider."]}, "run_times": {"this_property": ["Our DFT code, r²SCAN+rVV10 single point with Bader charges (22 atoms, 72 k-points, spin-polarised): 37 s on 16 vCPUs (AMD EPYC)."]}}